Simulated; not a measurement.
{"formula": "PbTiO3", "space_group": "P4mm", "property": "spin–orbit splittings at the band edges", "method": {"name": "r²SCAN with spin–orbit coupling", "program": "dft", "known_error": "In our tests on 11 semiconductors with no atom heavier than tellurium, r²SCAN's split-off energies were typically 5% under the measured ones (in Carrier and Wei, arXiv:cond-mat/0403409), while its gaps are usually too narrow, and its spin splittings have had only one test against measurement (Sakano et al., arXiv:1205.3005)."}, "notes": ["The bands, and so the gap, were made self-consistent with spin–orbit coupling, with no atom moved.", "Coordinates of k are in the reciprocal axes of the conventional cell.", "The remaining notes are on the crystal's structure and ground state.", "The gap in r²SCAN is typically 20 to 30% too narrow, by our tests."], "caution": "The crystal's structure or ground state is in some doubt; see the notes after the results.", "structure": {"cell": {"a": 3.842, "c": 4.486}, "sites": [["Pb", "1a", 0, 0, 0], ["Ti", "1b", 0.5, 0.5, 0.4515], ["O", "1b", 0.5, 0.5, 0.8396], ["O", "2c", 0.5, 0, 0.3486]], "relaxed_in": "r²SCAN", "starting_structure": "a measured one from the Crystallography Open Database"}, "values": {"r²SCAN_gap_without_the_coupling_eV": 2.15, "r²SCAN_gap_with_the_coupling_eV": 2.13, "valence_top_at": "near k = (0.49, 0, 0)", "conduction_bottom_at": "Z", "valence_spin_splitting_meV": 13, "valence_spin_splitting_coefficient_α_eV_Å": 0.39, "conduction_spin_splitting_meV": 0, "conduction_spin_splitting_coefficient_α_eV_Å": "under 0.05"}, "ground_state": {"method": "r²SCAN", "program": "dft", "energy_above_hull_meV_per_atom": 0, "magnetic_order": "none"}, "notes_on_the_results": {"notes": ["Without the coupling, neither edge is a threefold level that lies clear of the other bands, so no split-off energy is given.", "Spins at the valence edge: the band's two branches lie 13 meV apart. The edge lies 0.017 Å⁻¹ from X, where time reversal makes them meet, and 3.3 meV higher than the band there. Near X they part by 2αk, with a linear coefficient α of 0.39 eV Å along [1 0 0], 0.24 along [0 1 0], and next to nothing at right angles to both. The spins circle round the point at right angles to k, in Rashba's pattern. Their component along any one axis makes up at most 73% of their squared length, with each direction of k weighted by its splitting squared. The points that are equivalent to it, or nearly, have other axes, and over them all the share is 50%.", "Spins at the conduction edge: the band's two branches lie within 1 meV of each other. Near Z they have no splitting that is linear in k, or one with a coefficient under 0.05 eV Å.", "The remaining notes are on the crystal's structure and ground state.", "Its cell's c ends 8% longer than in the measured structure from which it began, which is beyond the usual error."]}, "run_times": {"this_property": ["r²SCAN+SOC single point with band energies (5 atoms, 150 k-points, with a search for the band edges): 67 s on 4 vCPUs (Intel Xeon)."]}}